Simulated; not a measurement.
{"formula": "CrCo2InC", "space_group": "P4/mmm", "property": "orbital make-up of the electronic states", "method": {"name": "r²SCAN, with Löwdin's projections of the states", "program": "our DFT code", "known_error": "In our tests on 61 crystals, our DFT code and VASP agreed within 0.05 eV on a centre and 1 point on a share nine times in ten, but another choice of orbitals often changes a share by 10 to 60% of itself, and typically moves a centre by 0.1 eV, or by 0.3 for an early metal's d and 0.7 for a metal's p."}, "notes": ["Our DFT code projects the states on free atoms' orbitals, made orthogonal by Löwdin's method, and our own script averages over energy, so counts and shares are approximate.", "A shell's centre is the mean energy of the middle 80% of its filled states, over all its element's atoms, and its marks are the means around their 10% and 90% points. Its count includes its share of the bonds, so a formally empty shell has one too.", "Energies are from the Fermi level, and states are counted down to −12 eV, or −17 for Cr 3d, In 5s, In 5p and C 2p. A shell may have gaps between its marks, so its centre is a mean and needn't be a level. Weight in a distant band can pull a mark far out, and the centre too.", "Densities of states are of both spins, and are converged to about 5%, except beside narrow peaks and in dips. Those at the Fermi level are averaged over about 0.1 eV, so beside a steep edge they take in its tail.", "The rest of the states lies in shells that aren't named, such as most elements' outer s, or in no orbital, as between the atoms. Most metals' empty p shells aren't projected on, so their neighbours' counts and shares take in part of that weight.", "These states are calculated without spin–orbit coupling, which would split In 5p.", "The remaining notes are on the crystal's structure and ground state.", "r²SCAN puts the magnetic metals Cr, Fe and Co too low in energy beside many of their compounds, so one that has been made can seem unstable, most of all where that element is among its competing phases.", "r²SCAN can give a metal moments that are too large, or that the real one lacks, and can choose the wrong order."], "values": {"filled_shells": {"Cr 3d": {"electrons_per_atom": 5.1, "centre_eV": -2.54, "lower_mark_eV": -6.2, "upper_mark_eV": -0.8}, "Co 3d": {"electrons_per_atom": 7.8, "centre_eV": -2.18, "lower_mark_eV": -4.6, "upper_mark_eV": -0.7}, "In 5s": {"electrons_per_atom": 1.2, "centre_eV": -7.09, "lower_mark_eV": -8.4, "upper_mark_eV": -4.2}, "In 5p": {"electrons_per_atom": 2.4, "centre_eV": -3.77, "lower_mark_eV": -7.7, "upper_mark_eV": -1.9}, "C 2p": {"electrons_per_atom": 3.4, "centre_eV": -5.28, "lower_mark_eV": -7.4, "upper_mark_eV": -2.8}}, "states_at_the_fermi_level_per_eV_per_atom": 0.59, "mean_states_per_eV_per_atom_in_ranges_from_the_fermi_level": {"−1.5 to 0 eV": 0.98, "−0.3 to 0 eV": 0.5, "0 to 0.3 eV": 0.69, "0 to 1.5 eV": 0.67}, "shares_at_the_fermi_level_percent": {"Co 3d": 52, "Cr 3d": 31, "In 5p": 7, "C 2p": 5, "In 5s": 1, "the rest": 4}, "states_at_the_fermi_level_per_eV_per_atom_of_its_element": {"Cr 3d": 0.94, "Co 3d": 0.77, "In 5s": 0.025, "In 5p": 0.19, "C 2p": 0.16}}, "structure": {"cell": {"a": 3.89, "c": 3.899}, "sites": [["Cr", "1a", 0, 0, 0], ["Co", "2e", 0, 0.5, 0.5], ["In", "1c", 0.5, 0.5, 0], ["C", "1b", 0, 0, 0.5]], "relaxed_in": "r²SCAN", "starting_structure": "a calculated one from the Alexandria database"}, "ground_state": {"method": "r²SCAN", "program": "our DFT code", "energy_above_hull_meV_per_atom": 102, "magnetic_order": "ferromagnetic"}, "notes_on_the_results": {"notes": ["Within 1.5 eV of the Fermi level the density of states, per eV and atom and averaged over about 0.1 eV, is highest (1.83) at −1.40 eV. It stays above half of that from −2.78 to −0.83 eV, which reaches beyond those 1.5 eV. Within 1.5 eV of the Fermi level it is lowest (0.38) at the upper end of that range."]}, "run_times": {"this_property": ["Our DFT code, r²SCAN single point with density of states (5 atoms, 9×9×9 k-mesh, 17×17×17 k-mesh for the density of states, spin-polarised): 20 s on 16 vCPUs (Intel Xeon)."]}}